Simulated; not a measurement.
{"formula": "MoO(P2O7)", "space_group": "Pnma", "property": "refractive index and optical absorption", "method": {"name": "r²SCAN by independent particles, moved to HSE06's gap, without excitons, local fields, phonons or spin–orbit coupling", "program": "dft", "known_error": "In our tests on 54 crystals with direct gaps over 1.2 eV, it missed the refractive index measured below the gap by 3% on average, while Abbe numbers were about a quarter too high, and absorption near the edge was often only half the measured."}, "notes": ["The onsets share the error of HSE06's gap. In our tests on 25 oxides of early transition metals to which it gave 2 to 4 eV, HSE06 missed the measured gap, mostly an edge of absorption, by 0.4 eV on average, and was usually too wide.", "The remaining notes are on the crystal's structure and ground state.", "The gap in r²SCAN is typically 20 to 30% too narrow, by our tests."], "values": {"refractive_index_at_long_wavelengths": 1.99, "electronic_permittivity": 3.96, "refractive_index_at_589_nm": 2.17, "refractive_index_at_589_nm_by_polarisation": {"along a": 2.11, "along b": 2.41, "along c": 1.98}, "birefringence_at_long_wavelengths": 0.16, "birefringence_at_589_nm": 0.425, "abbe_number": null, "onset_of_direct_absorption_at_1_per_μm_eV": 2.26, "onset_above_band_gap_eV": 0.01, "onset_of_direct_absorption_at_10_per_μm_eV": 2.32, "direct_absorption_at_589_nm_per_μm": 0, "efficiency_of_an_ideal_solar_cell_0.5_μm_thick_by_direct_absorption_percent": 16.1}, "structure": {"cell": {"a": 10.708, "b": 5.213, "c": 9.882}, "sites": [["Mo", "4c", 0.1951, 0.25, 0.1257], ["P", "4c", 0.0025, 0.25, 0.8232], ["P", "4c", 0.1288, 0.25, 0.5447], ["O", "4c", 0.0241, 0.25, 0.4512], ["O", "4c", 0.075, 0.25, 0.9517], ["O", "4c", 0.0992, 0.25, 0.7033], ["O", "4c", 0.2863, 0.25, 0.2618], ["O", "8d", 0.0793, 0.512, 0.1949], ["O", "8d", 0.2192, 0.0159, 0.5309]], "relaxed_in": "r²SCAN", "starting_structure": "a calculated one from the Alexandria database"}, "ground_state": {"method": "r²SCAN", "program": "dft", "energy_above_hull_meV_per_atom": 22, "magnetic_order": "none"}, "notes_on_the_results": {"notes": ["Every transition is moved up by 0.96 eV, which makes the least direct gap 2.26 eV, as in HSE06. That is also its band gap.", "The transition across r²SCAN's least direct gap, at Γ, is forbidden or nearly so: its Kane energy 2|p|²/m is under 0.01 eV. The first transition at that point whose mean Kane energy is 1 eV or more lies 1.65 eV higher. But absorption is strong just above that gap, so the transition across the least direct gap doesn't describe the edge.", "Some polarisation reaches 1 per μm at 2.26 eV, and each has done so by 2.79 eV. But they don't all reach it at once until 3.05 eV. By axis, it is first reached at 2.40 eV along a, 2.26 eV along b and 2.78 eV along c.", "Up to 9 eV, the mean ε₂, smoothed by 0.1 eV, has 5 peaks, of which the lowest in energy and the most prominent are 1.1 at 2.4 eV, 2.6 at 4.3 eV, 3.6 at 5.0 eV and 2.7 at 6.3 eV.", "The mean index doesn't rise from 656 nm to 486, where it is 2.10 and 2.03, so it has no Abbe number.", "Sunlight (AM1.5G) offers 9.6 mA/cm² above the band gap of 2.26 eV, of which a film 500 nm thick on a mirror, with no reflection at its front, absorbs 9.0. With only the radiative loss of a perfect absorber with that gap, a film's efficiency would be 16.1%.", "The remaining notes are on the crystal's structure and ground state.", "The crystal's relaxation began in space group P2_12_12_1 with 44 atoms in the primitive cell, and ended within 0.03 Å of the higher symmetry of space group Pnma.", "The crystal lies 22 meV per atom above another structure of this formula, one from the Materials Project in space group P2_12_12."]}, "run_times": {"this_property": ["HSE06 single point with band energies (44 atoms, 45 k-points, bands at 3 k-points): 50 s on 32 vCPUs (Intel Xeon).", "r²SCAN single point with independent-particle optics (44 atoms, 32 k-points, 287 bands, k·p interpolation between the k-points): 3.4 min on 4 vCPUs (Intel Xeon).", "r²SCAN single point with independent-particle optics (44 atoms, 32 k-points, 1 k-point for the optics, 75 empty bands): 20 s on 16 vCPUs (AMD EPYC).", "Together these used 45 vCPU-minutes."]}}